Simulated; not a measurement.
{"formula": "Y4CoAl", "space_group": "C2/c", "property": "magnetic ground state among collinear orders", "method": {"name": "r²SCAN", "program": "dft", "known_error": "On metals of V to Ni other than oxides and halides in our tests, it told rightly whether a magnet has a net moment or is an antiferromagnet in 82 of 96, made strong magnets' net moments 14% too large on average, and gave moments to 13 of 22 that have no magnetic order. Its competing phases and elements may have used any of our builds. Put on one zero, their energies agreed within 0.13 meV per atom in nine of ten, but about one magnetic run in fifty ended in another state."}, "notes": ["The moments are spins alone, and a site's is that within a sphere whose radius is about 0.4 of its atom's shortest bond.", "A label such as Y1 counts that element's sites, in the structure's order.", "r²SCAN puts the magnetic metals Cr, Fe and Co too low in energy beside many of their compounds, so one that has been made can seem unstable, most of all where that element is among its competing phases.", "Plain r²SCAN's moments in the antiferromagnetic metals that we tested were about right where the measured ones are large, but 1 to 2 μB too high where those are about 2 μB or less. Plain r²SCAN also gives moments, small or large, to many metals that have no magnetic order."], "caution": "Some of these results are doubtful; see the notes after them.", "structure": {"cell": {"a": 8.524, "b": 12.68, "c": 6.144, "beta": 107.29}, "sites": [["Y", "8f", 0.1068, 0.1687, 0.0447], ["Y", "8f", 0.2128, 0.4226, 0.3995], ["Co", "4e", 0, 0.0015, 0.25], ["Al", "4e", 0, 0.6251, 0.25]], "relaxed_in": "r²SCAN", "starting_structure": "a calculated one from the Alexandria database"}, "values": {"magnetic_order": "antiferromagnetic", "kind_of_order_is_decided_in_this_method": true, "net_moment_μB_per_formula_unit": 0.0, "site_moments_μB": {"Y1": [0.13, -0.13], "Y2": [0.15, -0.15], "Co": [1.11, -1.11], "Al": [0.04, -0.04]}, "list_of_orders": [{"order": "the ground state's order (spins opposed in none of the Co–Co pairs at 3.07 Å and all at 7.64 Å)", "energy_meV_per_magnetic_atom": -9.7}, {"order": "parallel spins on Co", "energy_meV_per_magnetic_atom": 0}, {"order": "spins opposed in none of the Co–Co pairs at 3.07 Å and half at 7.64 Å", "energy_meV_per_magnetic_atom": 7.6}, {"order": "spins opposed in all of the Co–Co pairs at 3.07 Å and none at 7.64 Å", "energy_meV_per_magnetic_atom": 69}]}, "ground_state": {"method": "r²SCAN", "program": "dft", "energy_above_hull_meV_per_atom": 69}, "notes_on_the_results": {"notes": ["By their coarse meshes of k-points, the list's energies can be several meV off.", "Another structure of this formula, one from OQMD in space group F-43m, lies 53 meV per atom below the crystal.", "Spins are parallel out to 6.14 Å, and opposed in all of the Co–Co pairs at 7.64 Å and in all at 7.72 Å. The spins form alternating (010) layers, 6.3 Å apart.", "This is the lowest state found from ten collinear starts. The list's distances and energies, per Co, are from rougher runs with fewer k-points, on the structure relaxed from parallel spins. With the two compared states relaxed and with the full k-points, this state lies 11.3 meV per Co below the state whose large Co spins are parallel. The list leaves out further states, from +75 up."]}}